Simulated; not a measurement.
{"formula": "LaPt4Ge12", "space_group": "Im-3", "property": "electron–phonon coupling and superconductivity", "method": {"name": "An attempt at harmonic phonons and their coupling to the electrons by linear response in PBEsol, with spin–orbit coupling, and then at the isotropic Eliashberg equations, with an assumed μ* of 0.13, the conventional value (arXiv:cond-mat/9604124), which we take at the phonons' root mean square energy", "program": "dft"}, "notes": ["The second relaxation has no spin–orbit coupling.", "It's in PBEsol since we don't run r²SCAN's linear response with spin–orbit coupling."], "caution": "Some of these results are doubtful; see the notes after them.", "structure": {"cell": {"a": 8.659}, "sites": [["La", "2a", 0, 0, 0], ["Pt", "8c", 0.25, 0.25, 0.25], ["Ge", "24g", 0, 0.1508, 0.3554]], "relaxed_in": "r²SCAN", "starting_structure": "a calculated one from the Materials Project"}, "values": {"electron_phonon_coupling_lambda": null, "superconducting_temperature_K": null}, "measured": ["The measured superconducting critical temperature is 8.2 K, by resistivity and heat capacity, on a single crystal (Zhang et al., arXiv:1509.01084, 2015).", "The measured Sommerfeld coefficient is 80 mJ/K² per mole of formula units, by relaxation calorimetry, on a polycrystal (Amara et al., arXiv:2411.15052, 2024).", "A measured coefficient includes the enhancement of the electrons' mass by phonons and by spin fluctuations."], "ground_state": {"method": "r²SCAN", "program": "dft", "energy_above_hull_meV_per_atom": 10, "magnetic_order": "none"}, "notes_on_the_results": {"notes": ["No value is given. Its Fermi surface has features that are too fine for the mesh. There were 2 runs, in which the phonons' mesh, the k-points and the Fermi surface's mesh stood for supercells of the following widths. At 15, 30 and 90 Å, the Fermi surface wasn't well resolved, and λ was 1.15. At 15, 30 and 119 Å, the Fermi surface wasn't well resolved, and λ was 1.16. No larger mesh was tried, by our limits on a calculation's memory and time.", "The run's numbers follow all the same. They may be far off.", "The DFT code relaxed the crystal again in PBEsol, where its volume is 1.4% smaller. Linear response gave its harmonic phonons and their coupling to the electrons, with spin–orbit coupling, on a mesh that stands for a supercell 15 Å wide. The electrons' smearing of 0.4 eV, with which the phonons were calculated, can hide a weak charge-density wave. For the sums over the Fermi surface, the phonons and their coupling were interpolated onto a much denser mesh.", "Coupling: λ = 1.16, with 0.68 states per eV per atom at PBEsol's Fermi level. The density of states is averaged over much less than 0.1 eV, and a mean over that range differs from it. The phonons that couple have a logarithmic mean of 11.4 meV and a root mean square of 15.9 meV, so λ⟨ω²⟩ = 290 meV². That product goes inversely as the mass of the atoms that move, so it weighs light atoms most, and compares the strength of scattering only between crystals of like masses. The highest phonon is 29.0 meV.", "Phonons under 11.6 meV give half of λ. By wavevector, the 48% of the zone that couples most strongly gives half. The three lowest of the 51 branches give 19%. By the atoms that move, La gives 0.14, Pt gives 0.31 and Ge gives 0.71.", "Transition: the isotropic Eliashberg equations give 9.9 K with an assumed repulsion of μ* = 0.13 at the phonons' root mean square energy, 11.7 K with 0.10 and 8.2 K with 0.16. McMillan's formula gives 9.9 K, and Allen and Dynes's 10.7 K.", "The anisotropic equations, which let the gap vary over the Fermi surface as it can in a clean crystal, and follow the density of states away from the Fermi level, give 10.4 K. At a quarter of that temperature, the middle 90% of the states at the Fermi level have gaps of 1.76 to 1.92 meV, a spread of 8% of their mean.", "The coupling makes the electrons 1 + λ = 2.16 times as heavy, and with that their heat capacity over the temperature is γ = 58.41 mJ/(mol K²) per formula unit. The bands alone give a plasma energy of E = 3.2 eV and a Fermi speed of v = 0.33 × 10⁶ m/s, in the mean over directions. Without defects, the London penetration depth is then ħc√(1 + λ)/E = 90 nm. Mitrović's fit gives a superconducting gap of Δ = 1.71 meV for the isotropic transition, and so a coherence length of ħv/(πΔ(1 + λ)) = 19 nm.", "With an eighth of the points on the mesh for the Fermi surface, λ comes out within 1%, and the transition within 0.1 K. The density of states on the mesh for the Fermi surface is 11% above the converged one, so λ is probably about as much too high. The figure that is given for the states at the Fermi level is the converged one, and not the mesh's. These numbers are from the run at 15, 30 and 119 Å.", "The Fermi level lies on a narrow peak, where the density of states is 42% above its mean over about 0.2 eV either way. The smeared phonons don't feel that peak, and scattering would wash it out, so λ may be too high."], "on_the_method": {"known_error": "In our tests on 11 heavy superconductors it gave 0.4 to 3.4 times the measured transition temperatures, and typically 0.8 times. Those runs had passed the checks that this one failed."}}, "run_times": {"this_property": ["PBEsol single point, 2 runs (17 atoms): 5 s (3×3×3 k-mesh) and 17 s (256 k-points) on 4 vCPUs (Intel Xeon).", "PBEsol relaxation (17 atoms, 5×5×5 k-mesh, 5 steps): 14 s on 4 vCPUs (Intel Xeon).", "PBEsol+SOC DFPT electron–phonon coupling with its ground state, Boltzmann resistivity and Eliashberg equations, 2 runs (17 atoms, 4×4×4 k-mesh, 2×2×2 q-mesh): 40 min (12×12×12 fine k- and q-mesh) and 47 min (16×16×16 fine k- and q-mesh) on 60 vCPUs (Intel Xeon).", "Together these used 87 vCPU-hours."]}}